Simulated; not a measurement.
{"material": "amorphous LaScO₃ on 4H-SiC", "family": "amorphous insulators on GaN and silicon carbide", "design": {"channel": "4H-SiC", "host": "La", "guest": "Sc", "share": 0.5, "nitrogen": 0}, "what": "one periodic stack of amorphous LaScO₃ and 4H-SiC(0001), with two interfaces", "formula": "La18Sc18C120H24O66Si120", "method": "Quenched from the melt with the learned potential PET-MAD, and partly relaxed in r²SCAN with the channel's inner planes held. The barriers use this stack's line-up, HSE06 edges for the channel, and dielectric-dependent PBE0 edges for the vibrating glass. The channel is two mirrored halves, whose backs are capped with hydrogen and face each other across a gap.", "check_against_measurements": {"summary": "Barriers for holes were compared with 18 photoemission values from three groups, mostly of simple oxides on GaN. A change of insulator within one group's values was 0.63 eV off, against 1.03 eV for predicting no change, but among the metal oxides alone it was hardly better than predicting no change. Barriers for electrons failed the same check (1.6 eV off, no better than no change), and oxynitrides, the interface's own dipole and the other properties are unchecked.", "properties": {"barrier for holes": {"bar": "missed, with an error in a change of 0.63 eV, where 0.5 was allowed and predicting no change gives 1.03", "least_change_taken_as_resolved": "0.65 eV"}}, "failed": {"barrier for electrons": "an error in a change of 1.63 eV, against a bar of 0.50 and 1.60 for predicting no change"}}, "known_limit": "Against 12 measured cases on GaN and SiC, ten of this method's conduction edges were within about 0.8 eV, as often high as low. MgO's was about 3 eV too low, and that of an oxide of Al and Ti 1.5 eV too high. So a change in the barrier for electrons between insulators was no better than predicting none.", "caveats": ["By our own rule, a cell is partly crystallised if its cations' strongest Bragg peak is over half a perfect crystal's. Glassy ones have 0.15 to 0.4 of it, and some lie between.", "The hybrid's gaps of these glasses can miss those of real films by about 2 eV either way. Silica's is 9.9 eV against a measured 8.9 (Afanas'ev and Stesmans, 2000), and MgO's barriers on GaN are 2.3 eV for holes and 0.1 for electrons, against a measured 1.2 and 2.8 (Supardan and colleagues, 2019)."], "quench_ps": 13.8, "partly_crystallised": false, "strongest_bragg_peak_of_the_cations": 0.341, "barriers_ev": {"electrons": -0.231, "holes": 2.551}, "r2scan_gap_at_one_k_point_ev": 2.003, "largest_force_left_ev_angstrom": 0.157, "structure_from_learned_potential": {"lattice_angstrom": [[9.228, 5.328, 0.0], [-9.228, 5.328, 0.0], [0.0, 0.0, 45.12]], "sites_fractional": [["Si", 0.0036, 0.5059, 0.6068], ["Si", 0.1655, 0.8328, 0.6058], ["Si", 0.0027, 0.0031, 0.6069], ["Si", 0.1697, 0.3405, 0.6056], ["Si", 0.3333, 0.6689, 0.6071], ["Si", 0.3349, 0.1711, 0.6099], ["Si", 0.5014, 0.5034, 0.6093], ["Si", 0.6651, 0.8373, 0.6084], ["Si", 0.4975, 0.0017, 0.6074], ["Si", 0.6716, 0.3364, 0.6082], ["Si", 0.8333, 0.6706, 0.6069], ["Si", 0.8369, 0.1695, 0.6061], ["C", 0.169, 0.6688, 0.5923], ["C", 0.3324, 0.0038, 0.5937], ["C", 0.1691, 0.1709, 0.594], ["C", 0.337, 0.5044, 0.5932], ["C", 0.4996, 0.8358, 0.5937], ["C", 0.5024, 0.3361, 0.5952], ["C", 0.666, 0.6702, 0.5942], ["C", 0.8343, 0.0006, 0.5935], ["C", 0.6676, 0.1677, 0.5938], ["C", 0.8353, 0.5039, 0.5936], ["C", 1.0, 0.8361, 0.593], ["C", 0.0014, 0.3376, 0.5926], ["Si", 0.1671, 0.6668, 0.5511], ["Si", 0.3334, 0.0011, 0.5518], ["Si", 0.1674, 0.1671, 0.5518], ["Si", 0.3345, 0.5009, 0.5515], ["Si", 0.4999, 0.8336, 0.5517], ["Si", 0.5002, 0.3336, 0.5525], ["Si", 0.666, 0.6669, 0.552], ["Si", 0.8332, 0.9995, 0.5516], ["Si", 0.6665, 0.1669, 0.5518], ["Si", 0.8333, 0.5005, 0.5517], ["Si", 0.9996, 0.8338, 0.5513], ["Si", 0.0001, 0.3342, 0.5511], ["C", 0.1667, 0.5, 0.5377], ["C", 0.3333, 0.8333, 0.5377], ["C", 0.1667, 1.0, 0.5377], ["C", 0.3333, 0.3333, 0.5377], ["C", 0.5, 0.6667, 0.5377], ["C", 0.5, 0.1667, 0.5377], ["C", 0.6667, 0.5, 0.5377], ["C", 0.8333, 0.8333, 0.5377], ["C", 0.6667, 1.0, 0.5377], ["C", 0.8333, 0.3333, 0.5377], ["C", 0.0, 0.6667, 0.5377], ["C", 0.0, 0.1667, 0.5377], ["Si", 0.1667, 0.5, 0.4958], ["Si", 0.3333, 0.8333, 0.4958], ["Si", 0.1667, 1.0, 0.4958], ["Si", 0.3333, 0.3333, 0.4958], ["Si", 0.5, 0.6667, 0.4958], ["Si", 0.5, 0.1667, 0.4958], ["Si", 0.6667, 0.5, 0.4958], ["Si", 0.8333, 0.8333, 0.4958], ["Si", 0.6667, 1.0, 0.4958], ["Si", 0.8333, 0.3333, 0.4958], ["Si", 0.0, 0.6667, 0.4958], ["Si", 0.0, 0.1667, 0.4958], ["C", 0.1667, 0.6667, 0.4818], ["C", 0.3333, 0.0, 0.4818], ["C", 0.1667, 0.1667, 0.4818], ["C", 0.3333, 0.5, 0.4818], ["C", 0.5, 0.8333, 0.4818], ["C", 0.5, 0.3333, 0.4818], ["C", 0.6667, 0.6667, 0.4818], ["C", 0.8333, 0.0, 0.4818], ["C", 0.6667, 0.1667, 0.4818], ["C", 0.8333, 0.5, 0.4818], ["C", 0.0, 0.8333, 0.4818], ["C", 0.0, 0.3333, 0.4818], ["Si", 0.1667, 0.6667, 0.4399], ["Si", 0.3333, 0.0, 0.4399], ["Si", 0.1667, 0.1667, 0.4399], ["Si", 0.3333, 0.5, 0.4399], ["Si", 0.5, 0.8333, 0.4399], ["Si", 0.5, 0.3333, 0.4399], ["Si", 0.6667, 0.6667, 0.4399], ["Si", 0.8333, 0.0, 0.4399], ["Si", 0.6667, 0.1667, 0.4399], ["Si", 0.8333, 0.5, 0.4399], ["Si", 0.0, 0.8333, 0.4399], ["Si", 0.0, 0.3333, 0.4399], ["C", 1.0, 0.5, 0.4261], ["C", 0.1667, 0.8333, 0.4261], ["C", 0.0, 0.0, 0.4261], ["C", 0.1667, 0.3333, 0.4261], ["C", 0.3333, 0.6667, 0.4261], ["C", 0.3333, 0.1667, 0.4261], ["C", 0.5, 0.5, 0.4261], ["C", 0.6667, 0.8333, 0.4261], ["C", 0.5, 1.0, 0.4261], ["C", 0.6667, 0.3333, 0.4261], ["C", 0.8333, 0.6667, 0.4261], ["C", 0.8333, 0.1667, 0.4261], ["Si", 1.0, 0.5, 0.3841], ["Si", 0.1667, 0.8333, 0.3841], ["Si", 0.0, 0.0, 0.3841], ["Si", 0.1667, 0.3333, 0.3841], ["Si", 0.3333, 0.6667, 0.3841], ["Si", 0.3333, 0.1667, 0.3841], ["Si", 0.5, 0.5, 0.3841], ["Si", 0.6667, 0.8333, 0.3841], ["Si", 0.5, 1.0, 0.3841], ["Si", 0.6667, 0.3333, 0.3841], ["Si", 0.8333, 0.6667, 0.3841], ["Si", 0.8333, 0.1667, 0.3841], ["C", 0.1667, 0.6667, 0.3702], ["C", 0.3333, 0.0, 0.3702], ["C", 0.1667, 0.1667, 0.3702], ["C", 0.3333, 0.5, 0.3702], ["C", 0.5, 0.8333, 0.3702], ["C", 0.5, 0.3333, 0.3702], ["C", 0.6667, 0.6667, 0.3702], ["C", 0.8333, 0.0, 0.3702], ["C", 0.6667, 0.1667, 0.3702], ["C", 0.8333, 0.5, 0.3702], ["C", 0.0, 0.8333, 0.3702], ["C", 0.0, 0.3333, 0.3702], ["H", 0.1667, 0.6667, 0.3465], ["H", 0.3333, 0.0, 0.3465], ["H", 0.1667, 0.1667, 0.3465], ["H", 0.3333, 0.5, 0.3465], ["H", 0.5, 0.8333, 0.3465], ["H", 0.5, 0.3333, 0.3465], ["H", 0.6667, 0.6667, 0.3465], ["H", 0.8333, 0.0, 0.3465], ["H", 0.6667, 0.1667, 0.3465], ["H", 0.8333, 0.5, 0.3465], ["H", 0.0, 0.8333, 0.3465], ["H", 0.0, 0.3333, 0.3465], ["Si", 0.9939, 0.4961, 0.0001], ["Si", 0.1606, 0.8287, 0.9986], ["Si", 0.0052, 0.0098, 0.999], ["Si", 0.1657, 0.3407, 0.0014], ["Si", 0.3327, 0.6704, 0.0003], ["Si", 0.333, 0.1694, 0.9977], ["Si", 0.496, 0.5024, 0.9983], ["Si", 0.6731, 0.8355, 0.999], ["Si", 0.5008, 0.0015, 0.0004], ["Si", 0.6649, 0.3273, 0.0005], ["Si", 0.8249, 0.6561, 0.0003], ["Si", 0.8352, 0.1668, 0.9996], ["C", 0.1634, 0.6657, 0.0137], ["C", 0.3296, 0.9991, 0.0123], ["C", 0.1703, 0.1723, 0.0136], ["C", 0.3342, 0.505, 0.0143], ["C", 0.5031, 0.8348, 0.0131], ["C", 0.4991, 0.3347, 0.0124], ["C", 0.6638, 0.6655, 0.0136], ["C", 0.8362, 0.0016, 0.0137], ["C", 0.667, 0.1643, 0.0147], ["C", 0.8294, 0.4952, 0.0147], ["C", 0.9954, 0.8327, 0.0118], ["C", 0.9969, 0.3332, 0.0148], ["Si", 0.1662, 0.6665, 0.0556], ["Si", 0.3324, 0.9999, 0.0551], ["Si", 0.1675, 0.1674, 0.0556], ["Si", 0.334, 0.5012, 0.0559], ["Si", 0.501, 0.8336, 0.0555], ["Si", 0.4994, 0.3336, 0.0551], ["Si", 0.6658, 0.6663, 0.0555], ["Si", 0.834, 0.0003, 0.0556], ["Si", 0.6669, 0.1662, 0.056], ["Si", 0.8325, 0.4989, 0.0561], ["Si", 0.9991, 0.8333, 0.055], ["Si", 0.9991, 0.3332, 0.0561], ["C", 0.1667, 0.5, 0.0696], ["C", 0.3333, 0.8333, 0.0696], ["C", 0.1667, 1.0, 0.0696], ["C", 0.3333, 0.3333, 0.0696], ["C", 0.5, 0.6667, 0.0696], ["C", 0.5, 0.1667, 0.0696], ["C", 0.6667, 0.5, 0.0696], ["C", 0.8333, 0.8333, 0.0696], ["C", 0.6667, 1.0, 0.0696], ["C", 0.8333, 0.3333, 0.0696], ["C", 0.0, 0.6667, 0.0696], ["C", 0.0, 0.1667, 0.0696], ["Si", 0.1667, 0.5, 0.1116], ["Si", 0.3333, 0.8333, 0.1116], ["Si", 0.1667, 1.0, 0.1116], ["Si", 0.3333, 0.3333, 0.1116], ["Si", 0.5, 0.6667, 0.1116], ["Si", 0.5, 0.1667, 0.1116], ["Si", 0.6667, 0.5, 0.1116], ["Si", 0.8333, 0.8333, 0.1116], ["Si", 0.6667, 1.0, 0.1116], ["Si", 0.8333, 0.3333, 0.1116], ["Si", 0.0, 0.6667, 0.1116], ["Si", 0.0, 0.1667, 0.1116], ["C", 0.1667, 0.6667, 0.1256], ["C", 0.3333, 0.0, 0.1256], ["C", 0.1667, 0.1667, 0.1256], ["C", 0.3333, 0.5, 0.1256], ["C", 0.5, 0.8333, 0.1256], ["C", 0.5, 0.3333, 0.1256], ["C", 0.6667, 0.6667, 0.1256], ["C", 0.8333, 0.0, 0.1256], ["C", 0.6667, 0.1667, 0.1256], ["C", 0.8333, 0.5, 0.1256], ["C", 0.0, 0.8333, 0.1256], ["C", 0.0, 0.3333, 0.1256], ["Si", 0.1667, 0.6667, 0.1674], ["Si", 0.3333, 0.0, 0.1674], ["Si", 0.1667, 0.1667, 0.1674], ["Si", 0.3333, 0.5, 0.1674], ["Si", 0.5, 0.8333, 0.1674], ["Si", 0.5, 0.3333, 0.1674], ["Si", 0.6667, 0.6667, 0.1674], ["Si", 0.8333, 0.0, 0.1674], ["Si", 0.6667, 0.1667, 0.1674], ["Si", 0.8333, 0.5, 0.1674], ["Si", 0.0, 0.8333, 0.1674], ["Si", 0.0, 0.3333, 0.1674], ["C", 1.0, 0.5, 0.1812], ["C", 0.1667, 0.8333, 0.1812], ["C", 0.0, 0.0, 0.1812], ["C", 0.1667, 0.3333, 0.1812], ["C", 0.3333, 0.6667, 0.1812], ["C", 0.3333, 0.1667, 0.1812], ["C", 0.5, 0.5, 0.1812], ["C", 0.6667, 0.8333, 0.1812], ["C", 0.5, 1.0, 0.1812], ["C", 0.6667, 0.3333, 0.1812], ["C", 0.8333, 0.6667, 0.1812], ["C", 0.8333, 0.1667, 0.1812], ["Si", 1.0, 0.5, 0.2232], ["Si", 0.1667, 0.8333, 0.2232], ["Si", 0.0, 0.0, 0.2232], ["Si", 0.1667, 0.3333, 0.2232], ["Si", 0.3333, 0.6667, 0.2232], ["Si", 0.3333, 0.1667, 0.2232], ["Si", 0.5, 0.5, 0.2232], ["Si", 0.6667, 0.8333, 0.2232], ["Si", 0.5, 1.0, 0.2232], ["Si", 0.6667, 0.3333, 0.2232], ["Si", 0.8333, 0.6667, 0.2232], ["Si", 0.8333, 0.1667, 0.2232], ["C", 0.1667, 0.6667, 0.2372], ["C", 0.3333, 0.0, 0.2372], ["C", 0.1667, 0.1667, 0.2372], ["C", 0.3333, 0.5, 0.2372], ["C", 0.5, 0.8333, 0.2372], ["C", 0.5, 0.3333, 0.2372], ["C", 0.6667, 0.6667, 0.2372], ["C", 0.8333, 0.0, 0.2372], ["C", 0.6667, 0.1667, 0.2372], ["C", 0.8333, 0.5, 0.2372], ["C", 0.0, 0.8333, 0.2372], ["C", 0.0, 0.3333, 0.2372], ["H", 0.1667, 0.6667, 0.2609], ["H", 0.3333, 0.0, 0.2609], ["H", 0.1667, 0.1667, 0.2609], ["H", 0.3333, 0.5, 0.2609], ["H", 0.5, 0.8333, 0.2609], ["H", 0.5, 0.3333, 0.2609], ["H", 0.6667, 0.6667, 0.2609], ["H", 0.8333, 0.0, 0.2609], ["H", 0.6667, 0.1667, 0.2609], ["H", 0.8333, 0.5, 0.2609], ["H", 0.0, 0.8333, 0.2609], ["H", 0.0, 0.3333, 0.2609], ["Sc", 0.1594, 0.4963, 0.6713], ["O", 0.497, 0.5052, 0.6454], ["Sc", 0.5238, 0.2117, 0.805], ["O", 0.5472, 0.9767, 0.9102], ["O", 0.0413, 0.4063, 0.8279], ["O", 0.3181, 0.0266, 0.8747], ["La", 0.4991, 0.9544, 0.8604], ["O", 0.414, 0.3416, 0.8978], ["O", 0.6901, 0.3385, 0.6443], ["O", 0.8329, 0.6763, 0.6432], ["La", 0.8362, 0.8398, 0.6792], ["Sc", 0.2325, 0.8089, 0.7998], ["O", 0.4704, 0.9284, 0.6983], ["O", 0.8363, 0.1643, 0.9634], ["La", 0.9034, 0.8256, 0.9358], ["La", 0.6774, 0.715, 0.7519], ["O", 0.1545, 0.8205, 0.6416], ["O", 0.2191, 0.9313, 0.7642], ["O", 0.6379, 0.8982, 0.7646], ["Sc", 0.877, 0.7154, 0.8116], ["O", 0.0357, 0.4269, 0.7517], ["Sc", 0.4339, 0.4171, 0.7856], ["O", 0.6614, 0.3065, 0.9644], ["La", 0.2702, 0.966, 0.6757], ["O", 0.8763, 0.0672, 0.6986], ["O", 0.4761, 0.0061, 0.8032], ["La", 0.7706, 0.0861, 0.7945], ["O", 0.0406, 0.8153, 0.7026], ["O", 0.4498, 0.513, 0.745], ["O", 0.9848, 0.4944, 0.9641], ["Sc", 0.9747, 0.4585, 0.7905], ["O", 0.6492, 0.5772, 0.7963], ["O", 0.4877, 0.5069, 0.9617], ["O", 0.8053, 0.627, 0.9644], ["O", 0.9392, 0.3677, 0.6901], ["O", 0.7339, 0.1889, 0.737], ["O", 0.3061, 0.6143, 0.7025], ["Sc", 0.6918, 0.3562, 0.7435], ["O", 0.0223, 0.9176, 0.8907], ["O", 0.2999, 0.711, 0.7692], ["Sc", 0.3479, 0.2247, 0.8609], ["O", 0.0188, 0.6592, 0.788], ["O", 0.4886, 0.9985, 0.6436], ["O", 0.0063, 0.0098, 0.644], ["O", 0.7273, 0.3033, 0.9047], ["O", 0.3294, 0.1692, 0.6466], ["La", 0.6046, 0.6024, 0.8544], ["O", 0.508, 0.2862, 0.7656], ["O", 0.6114, 0.3364, 0.7022], ["O", 0.3116, 0.2001, 0.8103], ["O", 0.6579, 0.8432, 0.645], ["Sc", 0.9505, 0.2587, 0.7234], ["O", 0.0177, 0.5186, 0.6429], ["La", 0.8023, 0.3629, 0.858], ["Sc", 0.4801, 0.7642, 0.6759], ["O", 0.1698, 0.3528, 0.6421], ["O", 0.1649, 0.3632, 0.9662], ["O", 0.1691, 0.7324, 0.902], ["La", 0.9214, 0.0161, 0.8588], ["Sc", 0.1239, 0.025, 0.7904], ["Sc", 0.1479, 0.6021, 0.9387], ["La", 0.3277, 0.9812, 0.9299], ["O", 0.5638, 0.3052, 0.8453], ["La", 0.6753, 0.1514, 0.6771], ["Sc", 0.2628, 0.5305, 0.7467], ["Sc", 0.1186, 0.8255, 0.8672], ["O", 0.1568, 0.3168, 0.7002], ["O", 0.7489, 0.1059, 0.8457], ["O", 0.4823, 0.7273, 0.8718], ["O", 0.8254, 0.573, 0.7348], ["La", 0.2028, 0.2691, 0.9285], ["O", 0.15, 0.8153, 0.9616], ["O", 0.254, 0.7681, 0.8417], ["O", 0.5063, 0.0098, 0.9641], ["O", 0.1505, 0.2234, 0.8629], ["O", 0.23, 0.3797, 0.7788], ["O", 0.7807, 0.8186, 0.8321], ["O", 0.9974, 0.1086, 0.8067], ["La", 0.437, 0.4198, 0.6912], ["O", 0.8508, 0.1703, 0.6423], ["O", 0.09, 0.8921, 0.8235], ["O", 0.6056, 0.6936, 0.6984], ["La", 0.4634, 0.9441, 0.7486], ["O", 0.7595, 0.3162, 0.7953], ["Sc", 0.0201, 0.7582, 0.7455], ["La", 0.6241, 0.4425, 0.9295], ["La", 0.5119, 0.7291, 0.9273], ["O", 0.6903, 0.8359, 0.9626], ["O", 0.0217, 0.0314, 0.9627], ["La", 0.8514, 0.527, 0.6782], ["O", 0.2207, 0.4967, 0.9119], ["O", 0.3315, 0.1713, 0.9606], ["O", 0.8843, 0.6154, 0.8495], ["O", 0.3741, 0.464, 0.8327], ["O", 0.327, 0.6618, 0.6439], ["O", 0.6849, 0.6728, 0.9057], ["La", 0.24, 0.5631, 0.8644], ["Sc", 0.0201, 0.1817, 0.666], ["O", 0.9302, 0.8502, 0.7695], ["Sc", 0.1652, 0.3073, 0.8197], ["Sc", 0.6869, 0.1575, 0.9385], ["O", 0.3299, 0.6828, 0.9636]]}, "structure_after_r2scan": {"lattice_angstrom": [[9.228, 5.328, 0.0], [-9.228, 5.328, 0.0], [0.0, 0.0, 45.12]], "sites_fractional": [["Si", 0.003, 0.5045, 0.6064], ["Si", 0.1645, 0.8323, 0.6058], ["Si", 0.0014, 0.0004, 0.6062], ["Si", 0.1697, 0.339, 0.6056], ["Si", 0.3331, 0.6691, 0.6072], ["Si", 0.3341, 0.169, 0.6104], ["Si", 0.5003, 0.5039, 0.6095], ["Si", 0.6669, 0.8361, 0.6085], ["Si", 0.4974, 0.0013, 0.607], ["Si", 0.6708, 0.3334, 0.6084], ["Si", 0.8328, 0.6668, 0.607], ["Si", 0.8376, 0.1685, 0.6057], ["C", 0.1686, 0.6686, 0.5925], ["C", 0.3318, 0.003, 0.5938], ["C", 0.169, 0.1697, 0.5942], ["C", 0.3361, 0.5038, 0.5934], ["C", 0.5003, 0.8351, 0.594], ["C", 0.5016, 0.3354, 0.5959], ["C", 0.6662, 0.6686, 0.5944], ["C", 0.834, 0.9996, 0.5932], ["C", 0.6677, 0.1665, 0.5936], ["C", 0.8343, 0.5011, 0.5935], ["C", 0.9987, 0.8335, 0.5929], ["C", 0.0023, 0.337, 0.5926], ["Si", 0.1672, 0.6669, 0.5511], ["Si", 0.3331, 0.0011, 0.5518], ["Si", 0.1676, 0.1671, 0.5518], ["Si", 0.3342, 0.5009, 0.5516], ["Si", 0.5, 0.8334, 0.5518], ["Si", 0.5, 0.3335, 0.5527], ["Si", 0.6662, 0.6668, 0.5521], ["Si", 0.8329, 0.9991, 0.5515], ["Si", 0.6666, 0.1665, 0.5517], ["Si", 0.8332, 0.5, 0.5516], ["Si", 0.9993, 0.8331, 0.5513], ["Si", 0.0004, 0.3341, 0.5511], ["C", 0.1667, 0.5, 0.5377], ["C", 0.3333, 0.8333, 0.5377], ["C", 0.1667, 1.0, 0.5377], ["C", 0.3333, 0.3333, 0.5377], ["C", 0.5, 0.6667, 0.5377], ["C", 0.5, 0.1667, 0.5377], ["C", 0.6667, 0.5, 0.5377], ["C", 0.8333, 0.8333, 0.5377], ["C", 0.6667, 1.0, 0.5377], ["C", 0.8333, 0.3333, 0.5377], ["C", 0.0, 0.6667, 0.5377], ["C", 0.0, 0.1667, 0.5377], ["Si", 0.1667, 0.5, 0.4958], ["Si", 0.3333, 0.8333, 0.4958], ["Si", 0.1667, 1.0, 0.4958], ["Si", 0.3333, 0.3333, 0.4958], ["Si", 0.5, 0.6667, 0.4958], ["Si", 0.5, 0.1667, 0.4958], ["Si", 0.6667, 0.5, 0.4958], ["Si", 0.8333, 0.8333, 0.4958], ["Si", 0.6667, 1.0, 0.4958], ["Si", 0.8333, 0.3333, 0.4958], ["Si", 0.0, 0.6667, 0.4958], ["Si", 0.0, 0.1667, 0.4958], ["C", 0.1667, 0.6667, 0.4818], ["C", 0.3333, 0.0, 0.4818], ["C", 0.1667, 0.1667, 0.4818], ["C", 0.3333, 0.5, 0.4818], ["C", 0.5, 0.8333, 0.4818], ["C", 0.5, 0.3333, 0.4818], ["C", 0.6667, 0.6667, 0.4818], ["C", 0.8333, 0.0, 0.4818], ["C", 0.6667, 0.1667, 0.4818], ["C", 0.8333, 0.5, 0.4818], ["C", 0.0, 0.8333, 0.4818], ["C", 0.0, 0.3333, 0.4818], ["Si", 0.1667, 0.6667, 0.4399], ["Si", 0.3333, 0.0, 0.4399], ["Si", 0.1667, 0.1667, 0.4399], ["Si", 0.3333, 0.5, 0.4399], ["Si", 0.5, 0.8333, 0.4399], ["Si", 0.5, 0.3333, 0.4399], ["Si", 0.6667, 0.6667, 0.4399], ["Si", 0.8333, 0.0, 0.4399], ["Si", 0.6667, 0.1667, 0.4399], ["Si", 0.8333, 0.5, 0.4399], ["Si", 0.0, 0.8333, 0.4399], ["Si", 0.0, 0.3333, 0.4399], ["C", 1.0, 0.5, 0.4261], ["C", 0.1667, 0.8333, 0.4261], ["C", 0.0, 0.0, 0.4261], ["C", 0.1667, 0.3333, 0.4261], ["C", 0.3333, 0.6667, 0.4261], ["C", 0.3333, 0.1667, 0.4261], ["C", 0.5, 0.5, 0.4261], ["C", 0.6667, 0.8333, 0.4261], ["C", 0.5, 1.0, 0.4261], ["C", 0.6667, 0.3333, 0.4261], ["C", 0.8333, 0.6667, 0.4261], ["C", 0.8333, 0.1667, 0.4261], ["Si", 1.0, 0.5, 0.3841], ["Si", 0.1667, 0.8333, 0.3841], ["Si", 0.0, 0.0, 0.3841], ["Si", 0.1667, 0.3333, 0.3841], ["Si", 0.3333, 0.6667, 0.3841], ["Si", 0.3333, 0.1667, 0.3841], ["Si", 0.5, 0.5, 0.3841], ["Si", 0.6667, 0.8333, 0.3841], ["Si", 0.5, 1.0, 0.3841], ["Si", 0.6667, 0.3333, 0.3841], ["Si", 0.8333, 0.6667, 0.3841], ["Si", 0.8333, 0.1667, 0.3841], ["C", 0.1667, 0.6667, 0.3702], ["C", 0.3333, 0.0, 0.3702], ["C", 0.1667, 0.1667, 0.3702], ["C", 0.3333, 0.5, 0.3702], ["C", 0.5, 0.8333, 0.3702], ["C", 0.5, 0.3333, 0.3702], ["C", 0.6667, 0.6667, 0.3702], ["C", 0.8333, 0.0, 0.3702], ["C", 0.6667, 0.1667, 0.3702], ["C", 0.8333, 0.5, 0.3702], ["C", 0.0, 0.8333, 0.3702], ["C", 0.0, 0.3333, 0.3702], ["H", 0.1667, 0.6667, 0.3465], ["H", 0.3333, 0.0, 0.3465], ["H", 0.1667, 0.1667, 0.3465], ["H", 0.3333, 0.5, 0.3465], ["H", 0.5, 0.8333, 0.3465], ["H", 0.5, 0.3333, 0.3465], ["H", 0.6667, 0.6667, 0.3465], ["H", 0.8333, 0.0, 0.3465], ["H", 0.6667, 0.1667, 0.3465], ["H", 0.8333, 0.5, 0.3465], ["H", 0.0, 0.8333, 0.3465], ["H", 0.0, 0.3333, 0.3465], ["Si", 0.9948, 0.496, 0.0002], ["Si", 0.1585, 0.8279, 0.9997], ["Si", 0.0049, 0.009, 0.9993], ["Si", 0.1642, 0.3385, 0.0003], ["Si", 0.3328, 0.6694, 1.0], ["Si", 0.335, 0.1627, 0.9985], ["Si", 0.4965, 0.4957, 0.998], ["Si", 0.6728, 0.8324, 0.9994], ["Si", 0.5004, 0.9984, 0.0013], ["Si", 0.666, 0.3242, 0.0011], ["Si", 0.8243, 0.6536, 0.0014], ["Si", 0.8345, 0.1639, 0.0005], ["C", 0.1641, 0.6648, 0.0137], ["C", 0.3295, 0.9951, 0.0134], ["C", 0.1717, 0.1718, 0.013], ["C", 0.3339, 0.5021, 0.0132], ["C", 0.5027, 0.832, 0.0132], ["C", 0.4997, 0.3306, 0.0127], ["C", 0.662, 0.6614, 0.0137], ["C", 0.8357, 0.9993, 0.0141], ["C", 0.6668, 0.1617, 0.0153], ["C", 0.8302, 0.4933, 0.0151], ["C", 0.9938, 0.8315, 0.0126], ["C", 0.9976, 0.3319, 0.0146], ["Si", 0.1663, 0.6663, 0.0556], ["Si", 0.3324, 0.9992, 0.0555], ["Si", 0.1678, 0.1679, 0.0553], ["Si", 0.3339, 0.5006, 0.0554], ["Si", 0.5007, 0.8328, 0.0555], ["Si", 0.4997, 0.333, 0.0552], ["Si", 0.6651, 0.6654, 0.0556], ["Si", 0.8337, 0.9997, 0.0557], ["Si", 0.667, 0.1658, 0.0563], ["Si", 0.8327, 0.4984, 0.0563], ["Si", 0.9985, 0.8332, 0.0553], ["Si", 0.9994, 0.333, 0.0559], ["C", 0.1667, 0.5, 0.0696], ["C", 0.3333, 0.8333, 0.0696], ["C", 0.1667, 1.0, 0.0696], ["C", 0.3333, 0.3333, 0.0696], ["C", 0.5, 0.6667, 0.0696], ["C", 0.5, 0.1667, 0.0696], ["C", 0.6667, 0.5, 0.0696], ["C", 0.8333, 0.8333, 0.0696], ["C", 0.6667, 1.0, 0.0696], ["C", 0.8333, 0.3333, 0.0696], ["C", 0.0, 0.6667, 0.0696], ["C", 0.0, 0.1667, 0.0696], ["Si", 0.1667, 0.5, 0.1116], ["Si", 0.3333, 0.8333, 0.1116], ["Si", 0.1667, 1.0, 0.1116], ["Si", 0.3333, 0.3333, 0.1116], ["Si", 0.5, 0.6667, 0.1116], ["Si", 0.5, 0.1667, 0.1116], ["Si", 0.6667, 0.5, 0.1116], ["Si", 0.8333, 0.8333, 0.1116], ["Si", 0.6667, 1.0, 0.1116], ["Si", 0.8333, 0.3333, 0.1116], ["Si", 0.0, 0.6667, 0.1116], ["Si", 0.0, 0.1667, 0.1116], ["C", 0.1667, 0.6667, 0.1256], ["C", 0.3333, 0.0, 0.1256], ["C", 0.1667, 0.1667, 0.1256], ["C", 0.3333, 0.5, 0.1256], ["C", 0.5, 0.8333, 0.1256], ["C", 0.5, 0.3333, 0.1256], ["C", 0.6667, 0.6667, 0.1256], ["C", 0.8333, 0.0, 0.1256], ["C", 0.6667, 0.1667, 0.1256], ["C", 0.8333, 0.5, 0.1256], ["C", 0.0, 0.8333, 0.1256], ["C", 0.0, 0.3333, 0.1256], ["Si", 0.1667, 0.6667, 0.1674], ["Si", 0.3333, 0.0, 0.1674], ["Si", 0.1667, 0.1667, 0.1674], ["Si", 0.3333, 0.5, 0.1674], ["Si", 0.5, 0.8333, 0.1674], ["Si", 0.5, 0.3333, 0.1674], ["Si", 0.6667, 0.6667, 0.1674], ["Si", 0.8333, 0.0, 0.1674], ["Si", 0.6667, 0.1667, 0.1674], ["Si", 0.8333, 0.5, 0.1674], ["Si", 0.0, 0.8333, 0.1674], ["Si", 0.0, 0.3333, 0.1674], ["C", 1.0, 0.5, 0.1812], ["C", 0.1667, 0.8333, 0.1812], ["C", 0.0, 0.0, 0.1812], ["C", 0.1667, 0.3333, 0.1812], ["C", 0.3333, 0.6667, 0.1812], ["C", 0.3333, 0.1667, 0.1812], ["C", 0.5, 0.5, 0.1812], ["C", 0.6667, 0.8333, 0.1812], ["C", 0.5, 1.0, 0.1812], ["C", 0.6667, 0.3333, 0.1812], ["C", 0.8333, 0.6667, 0.1812], ["C", 0.8333, 0.1667, 0.1812], ["Si", 1.0, 0.5, 0.2232], ["Si", 0.1667, 0.8333, 0.2232], ["Si", 0.0, 0.0, 0.2232], ["Si", 0.1667, 0.3333, 0.2232], ["Si", 0.3333, 0.6667, 0.2232], ["Si", 0.3333, 0.1667, 0.2232], ["Si", 0.5, 0.5, 0.2232], ["Si", 0.6667, 0.8333, 0.2232], ["Si", 0.5, 1.0, 0.2232], ["Si", 0.6667, 0.3333, 0.2232], ["Si", 0.8333, 0.6667, 0.2232], ["Si", 0.8333, 0.1667, 0.2232], ["C", 0.1667, 0.6667, 0.2372], ["C", 0.3333, 0.0, 0.2372], ["C", 0.1667, 0.1667, 0.2372], ["C", 0.3333, 0.5, 0.2372], ["C", 0.5, 0.8333, 0.2372], ["C", 0.5, 0.3333, 0.2372], ["C", 0.6667, 0.6667, 0.2372], ["C", 0.8333, 0.0, 0.2372], ["C", 0.6667, 0.1667, 0.2372], ["C", 0.8333, 0.5, 0.2372], ["C", 0.0, 0.8333, 0.2372], ["C", 0.0, 0.3333, 0.2372], ["H", 0.1667, 0.6667, 0.2609], ["H", 0.3333, 0.0, 0.2609], ["H", 0.1667, 0.1667, 0.2609], ["H", 0.3333, 0.5, 0.2609], ["H", 0.5, 0.8333, 0.2609], ["H", 0.5, 0.3333, 0.2609], ["H", 0.6667, 0.6667, 0.2609], ["H", 0.8333, 0.0, 0.2609], ["H", 0.6667, 0.1667, 0.2609], ["H", 0.8333, 0.5, 0.2609], ["H", 0.0, 0.8333, 0.2609], ["H", 0.0, 0.3333, 0.2609], ["Sc", 0.1624, 0.4957, 0.6691], ["O", 0.4915, 0.5131, 0.6459], ["Sc", 0.5403, 0.1632, 0.805], ["O", 0.5525, 0.9474, 0.9118], ["O", 0.0622, 0.3718, 0.8291], ["O", 0.3256, 0.9858, 0.8767], ["La", 0.51, 0.9282, 0.8619], ["O", 0.4518, 0.3225, 0.8966], ["O", 0.6871, 0.3293, 0.6444], ["O", 0.8324, 0.6643, 0.6435], ["La", 0.858, 0.832, 0.6793], ["Sc", 0.2502, 0.7624, 0.7988], ["O", 0.4769, 0.885, 0.6966], ["O", 0.8361, 0.1583, 0.9644], ["La", 0.9184, 0.8221, 0.9386], ["La", 0.6917, 0.6689, 0.7511], ["O", 0.1527, 0.8218, 0.6417], ["O", 0.2357, 0.8891, 0.7655], ["O", 0.6631, 0.8622, 0.7636], ["Sc", 0.8913, 0.6783, 0.8117], ["O", 0.0472, 0.3784, 0.754], ["Sc", 0.4504, 0.377, 0.7872], ["O", 0.6654, 0.2986, 0.9651], ["La", 0.2854, 0.9499, 0.6757], ["O", 0.8653, 0.0486, 0.6951], ["O", 0.4943, 0.9581, 0.8029], ["La", 0.7818, 0.0235, 0.8], ["O", 0.0526, 0.7898, 0.7037], ["O", 0.4634, 0.4707, 0.7456], ["O", 0.9906, 0.4965, 0.9642], ["Sc", 0.9828, 0.411, 0.7919], ["O", 0.6686, 0.5367, 0.7974], ["O", 0.4881, 0.487, 0.9609], ["O", 0.8055, 0.6223, 0.9655], ["O", 0.9618, 0.3587, 0.6909], ["O", 0.733, 0.1583, 0.7339], ["O", 0.3211, 0.5577, 0.7003], ["Sc", 0.6901, 0.3202, 0.7411], ["O", 0.0406, 0.8705, 0.8932], ["O", 0.3166, 0.6669, 0.7677], ["Sc", 0.3695, 0.186, 0.8623], ["O", 0.0314, 0.6153, 0.7884], ["O", 0.4874, 0.0022, 0.6432], ["O", 0.0049, 0.0032, 0.6431], ["O", 0.7514, 0.2892, 0.9062], ["O", 0.3289, 0.1665, 0.6475], ["La", 0.6213, 0.5806, 0.8553], ["O", 0.5206, 0.2455, 0.7672], ["O", 0.6018, 0.2983, 0.7016], ["O", 0.3298, 0.16, 0.8124], ["O", 0.6642, 0.8392, 0.6453], ["Sc", 0.9533, 0.2285, 0.723], ["O", 0.0157, 0.5139, 0.6427], ["La", 0.8175, 0.3208, 0.8588], ["Sc", 0.4945, 0.7184, 0.6748], ["O", 0.1723, 0.3494, 0.6428], ["O", 0.1615, 0.3613, 0.9641], ["O", 0.1746, 0.6724, 0.902], ["La", 0.9487, 0.9753, 0.8613], ["Sc", 0.1434, 0.9863, 0.7922], ["Sc", 0.1537, 0.5368, 0.9396], ["La", 0.3211, 0.9282, 0.9304], ["O", 0.5754, 0.233, 0.8466], ["La", 0.6778, 0.1186, 0.6767], ["Sc", 0.2738, 0.4798, 0.7469], ["Sc", 0.1191, 0.7681, 0.8678], ["O", 0.1535, 0.2563, 0.7031], ["O", 0.7712, 0.064, 0.8503], ["O", 0.4996, 0.7027, 0.8709], ["O", 0.8355, 0.5375, 0.7347], ["La", 0.2465, 0.2614, 0.9313], ["O", 0.1398, 0.8212, 0.9632], ["O", 0.2666, 0.7313, 0.8417], ["O", 0.5054, 0.0039, 0.9651], ["O", 0.1719, 0.1887, 0.8653], ["O", 0.2473, 0.3386, 0.7804], ["O", 0.7969, 0.7909, 0.8307], ["O", 0.0199, 0.0717, 0.8088], ["La", 0.4185, 0.3739, 0.6876], ["O", 0.856, 0.1702, 0.6417], ["O", 0.0993, 0.8528, 0.8252], ["O", 0.6339, 0.6715, 0.6987], ["La", 0.487, 0.9035, 0.7474], ["O", 0.7729, 0.2594, 0.7989], ["Sc", 0.035, 0.7214, 0.7461], ["La", 0.6575, 0.4391, 0.9292], ["La", 0.5218, 0.7048, 0.9274], ["O", 0.6908, 0.8292, 0.9632], ["O", 0.0239, 0.0329, 0.963], ["La", 0.8429, 0.5015, 0.6777], ["O", 0.2728, 0.4785, 0.9122], ["O", 0.3382, 0.1535, 0.9617], ["O", 0.9015, 0.5807, 0.8503], ["O", 0.3952, 0.4289, 0.8331], ["O", 0.3267, 0.6635, 0.6441], ["O", 0.7071, 0.6656, 0.9054], ["La", 0.2594, 0.5324, 0.8647], ["Sc", 0.0232, 0.1727, 0.6656], ["O", 0.9464, 0.8115, 0.7705], ["Sc", 0.1836, 0.2698, 0.8215], ["Sc", 0.6846, 0.138, 0.9396], ["O", 0.3289, 0.6804, 0.9627]]}, "definitions": "The barrier for holes is the channel's valence edge less the insulator's, and that for electrons is the insulator's conduction edge less the channel's. By our own rule, the glass's valence edge passes over one filled level for every 20 anions, which in oxides usually puts it 0.2 to 0.7 eV under the highest, and with nitrogen can put it further. Its conduction edge passes over up to as many empty levels that are spread over fewer than ten atoms.", "run_times": ["r²SCAN and HSE06 on the channel's crystal (8 atoms): 8 s on 16 vCPUs (Intel Xeon).", "melt, quench and vibrations of the glass with PET-MAD, 6 runs (100 atoms): 2,043 to 2,118 s each on 4 vCPUs (AMD EPYC).", "r²SCAN relaxation of the glass in the DFT code, 6 runs (100 atoms): 109 to 695 s each on 16 vCPUs (AMD EPYC, Intel Xeon).", "levels of the glass in the DFT code, once with HSE06 and twice with dielectric-dependent PBE0, 6 runs (100 atoms): 292 to 590 s each on 16 vCPUs (AMD EPYC, Intel Xeon).", "melt and quench of the insulator on the channel with PET-MAD, 10 runs (270 atoms): 639 to 3,447 s each on 16 vCPUs (AMD EPYC, Intel Xeon).", "r²SCAN relaxation of the stack in the DFT code, 10 runs (366 atoms): 250 to 533 s each on 16 vCPUs (AMD EPYC, Intel Xeon)."]}